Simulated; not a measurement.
{"formula": "Y4PdTe2Se", "space_group": "P2/m", "property": "optical response and colour of a metal", "method": {"name": "r²SCAN+rVV10", "program": "dft", "known_error": "In our tests on 21 metals, its reflectance near 633 nm missed the measured one by 4 percentage points in the median, but by 19 to 28 in copper, TiN and AuAl₂, and in an earlier test by 38 in VN."}, "notes": ["The spectrum is that of independent particles, without local fields or spin–orbit coupling. The free electrons' damping isn't calculated, but taken as 0.1 eV. The transitions between bands are smeared by 0.1 eV, and their lifetimes, which would smooth peaks and dips, are left out.", "A reflectance is a flat surface's at normal incidence, and the colour is that of its mirror reflection in daylight. They and ε are means over polarisations. The film is free-standing and has that mean ε, and the sunlight is AM1.5G. The sphere is far smaller than the wavelength, and a value for a range is a mean over photon energy. The dip is the lowest clear local minimum from 390 to 750 nm, and its place is only rough.", "The lowest plasmon is taken as the first energy at which ε₁ rises through zero with an ε₂ under 2, or under 5 if that zero is sharp. The strongest peak of energy loss can lie far higher. Over 8 eV ε₁ often grazes zero, so the plasmon can be many eV wide, and another zero could have counted. Its energy hasn't been tested against measurement."], "values": {"unscreened_plasma_energy_of_free_electrons_eV": 2.71, "least_unscreened_plasma_energy_over_polarisations_eV": 2.29, "polarisation_of_plasmon_and_onset": "in the direction in which the crystal conducts best", "lowest_plasmon_eV": 14.94, "interband_onset_eV": null, "reflectance_percent": {"450 nm": 31, "550 nm": 24, "633 nm": 27, "650 nm": 28}, "permittivity_at_633_nm": {"ε1": 2.9, "ε2": 5.7}, "dip_in_reflectance": {"wavelength_nm": 540, "reflectance_percent": 24}, "interband_ε2": {"0.5 eV": 44, "0.75 eV": 29, "1 eV": 17, "1.25 eV": 10, "1.5 eV": 6.4, "2 eV": 5.5, "3 eV": 6.4, "5 eV": 9.4}, "colour_CIELAB": {"L*": 57, "a*": 4, "b*": -7, "C*": 8}, "sunlight_absorbed_by_an_opaque_piece_percent": 58, "daylight_through_a_10_nm_film_percent": 58, "width_of_hyperbolic_range_eV": 0.0, "absorption_of_a_small_sphere_in_water_um2_per_um3": {"400 to 700 nm": 15, "700 to 1350 nm": 14}, "mean_interband_ε2_from_800_to_2500_nm": 19}, "structure": {"cell": {"a": 7.368, "b": 4.125, "c": 7.422, "beta": 109.01}, "sites": [["Y", "2m", 0.2553, 0, 0.7744], ["Y", "2n", 0.2263, 0.5, 0.2142], ["Pd", "1a", 0, 0, 0], ["Te", "1f", 0, 0.5, 0.5], ["Te", "1g", 0.5, 0, 0.5], ["Se", "1e", 0.5, 0.5, 0]], "relaxed_in": "r²SCAN+rVV10", "starting_structure": "a calculated one from the Alexandria database"}, "ground_state": {"method": "r²SCAN+rVV10", "program": "dft", "energy_above_hull_meV_per_atom": 36, "magnetic_order": "none"}, "notes_on_the_results": {"notes": ["The free electrons' plasma energy is 2.71 eV (3.1 at 49° from c, 2.7 along b and 2.3 at 30° from a). The plasmon is given for light polarised in the direction in which the crystal conducts best. That polarisation's ε₁ first rises through zero at 1.57 eV, but with an ε₂ of 5.6 that is too damped to count as a plasmon. The lowest zero that is sharp, or has little loss, is the plasmon at 14.94 eV.", "Up to 8 eV, the mean ε₂ of the transitions between bands has a local peak of 9.5 at 4.9 eV. For light polarised in the direction in which the crystal conducts best, the ε₂ of the transitions between bands is already over 1 at 0.3 eV, the lowest energy that is looked at, so no onset is given. A clear window, in which it stays under 1 just above the plasmon, is looked for only where the plasmon lies under 5 eV.", "At 633 nm, depending on the polarisation, the reflectance runs from 22 to 29%, a contrast of 7 points.", "Between 0.5 and 5 eV, a small sphere of it in water absorbs with its most prominent peak at 1.68 eV, where its cross-section for each volume is 21 μm² per μm³ and ε is −2.7 + 5.0i for the polarisation that absorbs most. By 5 eV that cross-section has risen further, to 40. The sphere's plasmon needs ε₁ near −3.5 and a small ε₂.", "From 1.31 eV to 1.85 eV, ε₁ is negative for one polarisation and positive for another, and that is the widest of several such stretches. But to count as hyperbolic it has to be larger in size than ε₂ in both, and no such range is 0.05 eV wide. Within that stretch it comes nearest at 1.63 eV, where ε is −3.6 + 5.6i along b and 4.2 + 6.4i at 18° from a."]}, "run_times": {"this_property": ["r²SCAN+rVV10 single point with independent-particle optics (8 atoms, 294 k-points, 147-point k-mesh for the optics, 140 bands, k·p interpolation between the k-points): 33 s on 16 vCPUs (AMD EPYC)."]}}